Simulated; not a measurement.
{"formula": "K2Co(SO4)2·6H2O", "space_group": "P2_1/c", "property": "effective masses", "method": {"name": "r²SCAN+U without spin–orbit coupling or phonons, as the bare bands' conductivity masses, averaged over each edge's carriers at 300 K", "program": "The DFT code and BoltzTraP2 26.3.1"}, "notes": ["A carrier's mass is the harmonic mean over directions.", "The distance to the next band is the least at one k-point, among the states within 0.1 eV of the edge.", "A density-of-states mass is that of one band with both spins which would hold as many carriers.", "The moments are held in their order, which a real crystal may have lost at 300 K. Another order, even of nearly the same energy, can halve or double a heavy mass.", "Values are capped at 50 mₑ. A heavier mass is only rough, and the interpolation's noise can make it far too light.", "These masses can depend strongly on the U, and with the same U two codes differed by a quarter in one of our tests. Real carriers in such a crystal may hop as small polarons, which are left out.", "Coordinates of k are in the reciprocal axes of the conventional cell.", "The remaining notes are on the crystal's structure and ground state.", "In our tests on oxides, the gap in r²SCAN with a U missed measured ones by 0.5 eV on average, and was about as often too wide as too narrow.", "r²SCAN+U can choose the wrong magnetic order, or give one to a crystal that really has none."], "caution": "Some of these results are doubtful; see the notes after them.", "structure": {"cell": {"a": 6.156, "b": 12.103, "c": 8.994, "beta": 104}, "sites": [["K", "4e", 0.3399, 0.1607, 0.6346], ["Co", "2a", 0, 0, 0], ["H", "4e", -0.0088, 0.1929, 0.8567], ["H", "4e", 0.078, 0.6021, 0.7702], ["H", "4e", 0.0907, 0.1217, 0.2566], ["H", "4e", 0.3201, 0.0833, 0.2254], ["H", "4e", 0.3358, 0.563, 0.3915], ["H", "4e", 0.3346, 0.646, 0.5265], ["S", "4e", 0.2793, 0.6327, 0.0858], ["O", "4e", 0.0283, 0.118, 0.8287], ["O", "4e", 0.0551, 0.6694, 0.102], ["O", "4e", 0.1697, 0.1101, 0.1756], ["O", "4e", 0.2584, 0.5747, 0.9388], ["O", "4e", 0.2971, 0.57, 0.4908], ["O", "4e", 0.3815, 0.5565, 0.2131], ["O", "4e", 0.4289, 0.7301, 0.094]], "relaxed_in": "r²SCAN+U (U = 2.3 eV on Co)", "starting_structure": "a measured one from the Crystallography Open Database"}, "values": {"electron_mass_mₑ": "over 50", "electron_masses_by_direction_mₑ": {"along a": "over 50", "normal to the ab plane": "over 50", "along b": "over 50"}, "electron_density_of_states_mass_mₑ": 22, "effective_density_of_conduction_states_at_300_K_per_cm3": 2.5e+21, "conduction_bottom_at": "zone-boundary point k = (0, 0.5, 0.5)", "distance_to_the_next_conduction_band_of_its_spin_eV": 0.0, "distance_to_the_conduction_bottom_of_the_other_spin_eV": 0.96, "hole_mass_mₑ": "over 50", "hole_masses_by_direction_mₑ": {"along c": 25, "normal to the bc plane": "over 50", "along b": "over 50"}, "hole_density_of_states_mass_mₑ": 14, "effective_density_of_valence_states_at_300_K_per_cm3": 1.4e+21, "valence_top_at": "zone-boundary point k = (0.5, 0, 0)", "distance_to_the_next_valence_band_of_its_spin_eV": 0.0, "distance_to_the_valence_top_of_the_other_spin_eV": 0.3}, "ground_state": {"method": "r²SCAN+U", "program": "dft", "energy_above_hull_meV_per_atom": 0, "magnetic_order": "ferromagnetic", "kind_of_order_is_decided_in_this_method": false}, "notes_on_the_results": {"notes": ["The conduction band comes within 0.02 eV of its bottom at the zone-boundary point k = (0.5, 0, 0) too.", "Electrons, whose edge lies at the zone-boundary point k = (0, 0.5, 0.5): 870 mₑ along a, 4300 normal to the ab plane and 18000 along b, with a harmonic mean of 2100. Their band comes within 0.02 eV of that edge at the zone-boundary point k = (0.5, 0, 0), where the gap counts as direct. Their density-of-states mass, that of one band with both spins which would hold as many carriers as all their valleys do, is 21.7 mₑ. Two bands of one spin meet at the edge. The other spin's edge lies about 0.96 eV higher.", "Holes, whose edge lies at the zone-boundary point k = (0.5, 0, 0): 24.7 mₑ along c, 360 normal to the bc plane and 1800 along b, with a harmonic mean of 68. Their density-of-states mass, that of one band with both spins which would hold as many carriers as all their valleys do, is 14.4 mₑ. At the edge's own wavevector, the next band of its spin lies 0.01 eV lower. Among the states within 0.1 eV of the edge, that vertical distance falls to zero. The other spin's edge lies about 0.30 eV lower.", "The remaining notes are on the crystal's structure and ground state.", "The magnetic order is undecided, since the lowest states are too close to rank with confidence."], "on_the_method": {"known_error": "We have no test on magnets or on bands as narrow as its electrons' and holes', whose masses depend strongly on the functional and the U, and whose real carriers often hop as small polarons."}}, "run_times": {"this_property": ["r²SCAN+U single point with band energies, 4 runs (62 atoms, 60 k-points, spin-polarised): from 43 s (bands at 32 k-points) to 3.4 min (bands at 320 k-points) on 16 vCPUs (AMD EPYC), summing to 8.5 min.", "BoltzTraP2, band interpolation and Boltzmann transport (62 atoms, 8 bands, 32 irreducible k-points): 3 s on 4 vCPUs (Intel Xeon).", "Together these used 2.3 vCPU-hours."]}}